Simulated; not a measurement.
{"material": "amorphous Si₉₃La₇ oxide", "family": "silicate glasses and oxynitrides", "design": {"base": "Si", "second": "La", "second_percent": 7, "third": null, "third_percent": 0, "fourth": null, "fourth_percent": 0, "nitrogen": 0}, "nominal_atomic_percent": {"La": 2.36, "O": 66.27, "Si": 31.37}, "method": "One cell of this glass, which learned potentials quenched from the melt and DFT then relaxed. One cell's values scatter about the glass's. Springs kept the hot anions from pairing. So fast a quench leaves more disorder than a real glass has, and the composition may really crystallise or unmix. VASP then calculated the cells in r²SCAN+rVV10 at one k-point, without spin. A learned potential proposes how the ions follow a strain or a field, and directions in which it slides are pinned. That can leave one cell's modulus a fifth too high. The moduli are Voigt's averages, an upper bound. Neighbours are counted within 1.32 times the cation's usual distance to its three nearest anions, and their means are over the cations. The mean bond length averages each kind of bond's median. The formation energy is from the elements' crystals and molecules, with no correction. The electrons' responses are plain r²SCAN's. The spectrum is of independent electrons on a finer mesh, with the empty bands raised by HSE06's shift. Tauc's line is fitted where α is 30,000 to 200,000 per cm, and no gap is given where it ends well below the cells' lowest transitions. The index is at 633 nm, from ε∞ in a finite field, with that spectrum's dispersion.", "check_against_measurements": {"summary": "Against measurements on dense films and bulk glasses of oxides and oxynitrides, this method's mean error, and its root-mean-square error in a change, were: density 1% low and 5% (45 cases); Young's modulus 18% low and 21% (29 cases); index 1% high and 3% (34 cases); dielectric constant κ 3% low and 37% (76 cases); Tauc gap 13% low and 23% (31 cases, and 1 with no value). Over amorphous materials of all sorts, they were 1% high and 2% for 50 bond lengths, and 1% high and 13% for 53 coordination numbers. No formation energy or thermal conductivity was compared.", "properties": {"density": {"bar": "met", "least_change_taken_as_resolved": "12%"}, "Young's modulus": {"bar": "missed, with an error in a change of 21% (23% among films), against a bar of 11% and 64% for predicting no change", "least_change_taken_as_resolved": "26%"}, "refractive index": {"bar": "missed, with an error in a change of 4.1% among films, against a bar of 3.5% and 19% for predicting no change", "least_change_taken_as_resolved": "7%"}, "dielectric constant κ": {"bar": "missed, with an error in a change of 37% (45% among films), against a bar of 15% and 90% for predicting no change", "least_change_taken_as_resolved": "57%"}, "Tauc gap": {"bar": "missed, with an error in a change of 23%, against a bar of 9% and 39% for predicting no change", "least_change_taken_as_resolved": "26%"}, "mean bond length": {"bar": "missed, with an error in a change of 2.7% among films, against a bar of 2% and 22% for predicting no change", "least_change_taken_as_resolved": "4%"}, "mean coordination number": {"bar": "missed, with an error in a change of 13% (15% among films), against a bar of 10% and 69% for predicting no change", "least_change_taken_as_resolved": "17%"}}}, "atoms_in_the_cell": {"La": 2, "O": 65, "Si": 31}, "density_g_per_cm3": 2.391, "youngs_modulus_gpa": 60.309, "mean_coordination": 4.061, "mean_bond_length_angstrom": 1.674, "formation_energy_ev_per_atom": -3.011, "static_dielectric_constant": 4.669, "refractive_index": 1.48, "tauc_gap_ev": 6.921, "bulk_modulus_gpa": 40.248, "shear_modulus_gpa": 24.118, "electronic_dielectric_constant": 2.168, "hse06_gap_between_levels_at_gamma_ev": 6.528, "failures": [], "structure_from_the_learned_potential": {"cubic_cell_side_angstrom": 11.525, "positions_angstrom": {"La": [[10.047, 6.153, 0.927], [10.611, 8.27, 8.545]], "O": [[3.24, 8.437, 4.854], [8.418, 8.558, 4.733], [6.046, 5.484, 4.368], [7.436, 0.854, 3.103], [3.156, 3.255, 1.884], [7.274, 10.072, 6.617], [1.33, 8.973, 3.146], [9.828, 5.973, 7.711], [3.757, 8.013, 9.804], [0.65, 8.169, 5.598], [8.274, 6.435, 11.175], [3.55, 5.618, 8.908], [6.443, 3.302, 5.725], [6.027, 7.921, 5.54], [3.15, 10.473, 9.247], [1.73, 0.576, 10.859], [2.56, 8.712, 7.485], [3.751, 9.777, 2.521], [2.057, 2.821, 9.091], [1.253, 7.536, 0.684], [0.631, 6.604, 8.263], [0.661, 2.758, 2.319], [7.69, 6.068, 6.339], [11.412, 3.972, 8.347], [9.808, 7.645, 2.623], [5.195, 5.814, 6.89], [9.782, 1.978, 2.823], [6.614, 1.883, 10.205], [8.439, 9.97, 2.505], [1.919, 4.08, 4.149], [3.185, 7.225, 2.449], [1.514, 5.254, 1.796], [1.266, 8.851, 9.844], [5.54, 2.424, 1.029], [8.398, 8.636, 8.516], [4.459, 3.512, 10.433], [6.853, 4.266, 11.241], [1.506, 10.337, 5.393], [9.086, 1.457, 9.32], [3.362, 6.087, 0.025], [1.408, 2.812, 6.504], [3.994, 1.219, 9.564], [11.484, 1.34, 8.142], [6.416, 10.17, 4.182], [7.539, 5.258, 8.893], [9.608, 10.848, 7.832], [2.815, 5.039, 6.394], [6.035, 10.735, 1.662], [10.235, 3.832, 0.931], [0.493, 10.117, 0.531], [5.699, 6.416, 10.339], [7.663, 3.485, 3.411], [7.287, 11.078, 9.071], [0.248, 5.093, 6.018], [11.013, 1.164, 0.655], [8.673, 3.73, 7.072], [4.292, 3.393, 7.846], [7.156, 1.647, 7.573], [8.582, 1.839, 5.247], [10.535, 9.835, 4.058], [10.916, 11.169, 10.019], [3.955, 11.06, 0.17], [5.06, 3.13, 3.546], [4.1, 0.846, 2.488], [10.639, 8.043, 10.9]], "Si": [[1.809, 3.829, 2.557], [2.388, 6.512, 1.232], [7.111, 10.819, 2.859], [7.493, 1.166, 9.081], [5.872, 3.016, 11.096], [4.442, 10.985, 1.708], [0.83, 2.701, 8.028], [8.073, 10.103, 8.024], [3.983, 4.962, 7.492], [10.749, 2.491, 1.608], [2.919, 8.614, 3.246], [11.384, 5.408, 7.582], [6.213, 6.335, 5.757], [8.408, 2.033, 3.625], [7.729, 2.594, 6.411], [6.302, 3.886, 4.218], [2.123, 8.882, 5.967], [4.475, 2.402, 2.238], [3.674, 2.761, 9.215], [1.594, 4.231, 5.708], [0.474, 9.404, 4.459], [2.707, 8.958, 9.081], [7.031, 9.172, 5.299], [10.272, 0.492, 8.792], [8.38, 5.251, 7.536], [9.309, 8.92, 3.411], [3.201, 0.081, 10.38], [0.271, 0.048, 11.339], [4.116, 6.474, 10.16], [7.128, 5.653, 10.425], [0.524, 8.668, 11.319]]}}, "structure_relaxed_by_dft": {"cubic_cell_side_angstrom": 11.497, "positions_angstrom": {"La": [[10.04, 6.131, 0.909], [10.57, 8.267, 8.555]], "O": [[3.244, 8.386, 4.863], [8.391, 8.546, 4.693], [5.992, 5.478, 4.352], [7.38, 0.872, 3.044], [3.134, 3.235, 1.888], [7.249, 10.077, 6.579], [1.338, 8.944, 3.155], [9.788, 5.958, 7.717], [3.753, 8.008, 9.837], [0.646, 8.117, 5.6], [8.318, 6.406, 11.061], [3.539, 5.623, 8.902], [6.416, 3.309, 5.73], [6.008, 7.923, 5.514], [3.166, 10.457, 9.18], [1.724, 0.582, 10.788], [2.571, 8.637, 7.487], [3.755, 9.712, 2.502], [2.063, 2.824, 9.064], [1.333, 7.552, 0.68], [0.614, 6.592, 8.303], [0.635, 2.752, 2.323], [7.671, 6.048, 6.297], [11.382, 3.965, 8.356], [9.829, 7.65, 2.606], [5.177, 5.835, 6.881], [9.735, 1.981, 2.799], [6.597, 1.886, 10.198], [8.439, 9.972, 2.482], [1.891, 4.101, 4.136], [3.194, 7.158, 2.483], [1.496, 5.239, 1.767], [1.275, 8.87, 9.835], [5.519, 2.414, 1.042], [8.359, 8.605, 8.463], [4.448, 3.521, 10.423], [6.84, 4.272, 11.233], [1.509, 10.288, 5.425], [9.061, 1.445, 9.318], [3.4, 6.043, 0.051], [1.392, 2.816, 6.484], [4.009, 1.226, 9.545], [11.457, 1.329, 8.128], [6.394, 10.164, 4.139], [7.479, 5.184, 8.836], [9.569, 10.825, 7.811], [2.802, 5.039, 6.389], [6.02, 10.688, 1.611], [10.201, 3.814, 0.89], [0.522, 10.113, 0.56], [5.716, 6.419, 10.303], [7.618, 3.489, 3.409], [7.251, 11.045, 9.055], [0.234, 5.104, 6.029], [10.99, 1.167, 0.636], [8.678, 3.713, 7.019], [4.305, 3.406, 7.833], [7.138, 1.649, 7.567], [8.523, 1.806, 5.214], [10.518, 9.829, 4.067], [10.887, 11.117, 9.995], [3.913, 11.002, 0.157], [5.023, 3.09, 3.564], [4.076, 0.813, 2.477], [10.647, 8.034, 10.911]], "Si": [[1.786, 3.82, 2.547], [2.411, 6.482, 1.238], [7.09, 10.801, 2.811], [7.466, 1.161, 9.076], [5.859, 3.019, 11.09], [4.424, 10.929, 1.686], [0.827, 2.695, 8.013], [8.031, 10.081, 7.993], [3.976, 4.973, 7.482], [10.708, 2.482, 1.588], [2.926, 8.565, 3.254], [11.342, 5.404, 7.596], [6.188, 6.338, 5.735], [8.359, 2.03, 3.595], [7.704, 2.581, 6.39], [6.254, 3.878, 4.22], [2.124, 8.824, 5.976], [4.448, 2.373, 2.245], [3.679, 2.766, 9.196], [1.576, 4.242, 5.699], [0.478, 9.371, 4.47], [2.716, 8.936, 9.071], [7.008, 9.172, 5.262], [10.244, 0.484, 8.777], [8.352, 5.226, 7.496], [9.304, 8.92, 3.389], [3.201, 0.079, 10.33], [0.281, 0.049, 11.306], [4.129, 6.464, 10.154], [7.131, 5.627, 10.37], [0.559, 8.668, 11.316]]}}, "run_times": ["melt and quench on the learned potential PET-MAD-S 1.6, 6 runs (98 to 101 atoms): 2,945 to 5,083 s each on 4 vCPUs (AMD EPYC, Intel Xeon).", "r²SCAN+rVV10 relaxation in VASP, 6 runs (98 to 101 atoms): 247 to 1,398 s each on 16 vCPUs (AMD EPYC, Intel Xeon).", "r²SCAN response to a field in VASP, 4 runs (98 to 101 atoms): 908 to 2,475 s each on 16 vCPUs (AMD EPYC, Intel Xeon).", "r²SCAN+rVV10 force constants in VASP, 4 runs (98 to 101 atoms): 487 to 1,008 s each on 16 vCPUs (AMD EPYC, Intel Xeon).", "r²SCAN+rVV10 elastic constants in VASP, 6 runs (98 to 101 atoms): 761 to 1,319 s each on 16 vCPUs (AMD EPYC, Intel Xeon).", "HSE06 levels in VASP, 4 runs (98 to 101 atoms): 157 to 538 s each on 16 vCPUs (AMD EPYC, Intel Xeon).", "r²SCAN optical spectrum in VASP, 4 runs (98 to 101 atoms): 435 to 1,452 s each on 16 vCPUs (AMD EPYC, Intel Xeon)."]}